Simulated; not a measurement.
{"formula": "LaIr2Sn4", "space_group": "Pnma", "property": "electric field gradients and quadrupole couplings", "method": {"name": "r²SCAN", "program": "dft", "known_error": "These runs use's own PAW data, which differ from the ground state's."}, "notes": ["The gradients are for atoms at rest. Vzz is the tensor's principal value of largest size. A coupling is the size of eQVzz/h, for the isotope's tabulated quadrupole moment Q (Stone, IAEA, INDC(NDS)-0833, 2021). A site's number counts its element's sites in the structure's order.", "Spin–orbit coupling is left out, which can move the gradients at and beside Ir and Sn. In our tests it moved some heavy elements' by next to nothing, and Bi's in Bi₂Se₃ by over half."], "caution": "Some of these results are doubtful; see the notes after them.", "structure": {"cell": {"a": 18.565, "b": 4.523, "c": 7.258}, "sites": [["La", "4c", 0.1416, 0.25, 0.0044], ["Ir", "4c", 0.2133, 0.25, 0.5186], ["Ir", "4c", 0.4654, 0.25, 0.7521], ["Sn", "4c", 0.0672, 0.25, 0.4778], ["Sn", "4c", 0.305, 0.25, 0.2244], ["Sn", "4c", 0.318, 0.25, 0.8066], ["Sn", "4c", 0.4681, 0.25, 0.3657]], "relaxed_in": "r²SCAN", "starting_structure": "a calculated one from the Alexandria database"}, "values": {"sites": {"La": {"Vzz_1e21_V_per_m2": 7.43, "asymmetry": 0.32, "isotope": "139La", "quadrupole_coupling_size_MHz": 37.0, "highest_NQR_line_MHz": 7.85}, "Ir1": {"Vzz_1e21_V_per_m2": -3.06, "asymmetry": 0.9, "Vzz_axis": "along b", "isotope": "191Ir", "quadrupole_coupling_size_MHz": 60.4, "highest_NQR_line_MHz": 34.0}, "Ir2": {"Vzz_1e21_V_per_m2": -4.9, "asymmetry": 0.7, "Vzz_axis": "along b", "isotope": "191Ir", "quadrupole_coupling_size_MHz": 96.6, "highest_NQR_line_MHz": 52.1}, "Sn1": {"Vzz_1e21_V_per_m2": -10.1, "asymmetry": 0.16}, "Sn2": {"Vzz_1e21_V_per_m2": 15.7, "asymmetry": 0.21}, "Sn3": {"Vzz_1e21_V_per_m2": 6.79, "asymmetry": 0.41}, "Sn4": {"Vzz_1e21_V_per_m2": 17.1, "asymmetry": 0.34}}}, "ground_state": {"method": "r²SCAN", "program": "dft", "energy_above_hull_meV_per_atom": 0, "magnetic_order": "none"}, "notes_on_the_results": {"notes": ["At Ir1, a coarser mesh of k-points changes the gradient by 13%.", "At Ir2, a coarser mesh of k-points changes the gradient by 16%.", "By Löwdin's projections in the DFT code, Ir1's d orbitals hold 8.19 electrons, and dxy + dx²−y² − (dxz + dyz)/2 − dz² is 0.00, with z along the axis of Vzz; Ir2's d orbitals hold 8.19 electrons, and dxy + dx²−y² − (dxz + dyz)/2 − dz² is −0.01, with z along the axis of Vzz. These counts move charge from anions to cations, so they compare only between sites with like neighbours, and to about 0.03 electron. A positive imbalance makes Vzz more positive, but uneven p orbitals, which aren't counted, often outweigh it.", "The gradient at Ir1 and Ir2 is less sure than the known error says.", "At La, Sn1, Sn2, Sn3 and Sn4, a coarser mesh of k-points may change the gradient by up to a quarter, or by 0.04 × 10²¹ V/m² where it is small.", "Where the asymmetry is near 1, Vzz's sign and axis say little."]}, "run_times": {"this_property": ["r²SCAN single point with electric field gradients (28 atoms, 160 k-points): 3.0 min on 4 vCPUs (Intel Xeon).", "r²SCAN single point with electric field gradients on a coarser k-mesh as a check (28 atoms, 100 k-points): 2.9 min on 4 vCPUs (Intel Xeon).", "r²SCAN single point (28 atoms, 140 k-points): 67 s on 16 vCPUs (Intel Xeon).", "Together these used 41 vCPU-minutes."]}}